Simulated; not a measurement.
{"material": "amorphous SiO₂/largely crystalline HfO₂ with an oxide layer of 50% Na and 50% Nb", "family": "dipole layers between amorphous silica and largely crystalline hafnia", "design": {"dopant": "Na", "codopant": "Nb", "share": 50}, "added_cations_1e14_per_cm2": {"Na": 3.63, "Nb": 3.63}, "method": "Learned potentials made this structure. NEP89 quenched the two films, and PET-MAD relaxed them, and then, with every mass set to 25 u, melted the middle of the stack at 5000 K, held it at 3200 K for 4.5 ps, cooled it to 1400 K in 9 ps and then to 100 K, and relaxed it. r²SCAN at 500 eV (PAW, Γ point, dipole correction) then relaxed it for up to 12 steps, towards 0.12 eV/Å. Atoms tagged 0 stayed where the potentials put them, and those tagged 2 moved as one body. The undoped stacks' and crystalline oxides' values were calculated beforehand in the DFT code, with the same PAW files. A threshold shift is the vacuum step of a blank, which is the same stack with a layer of HfO₂, less this stack's.", "check_against_measurements": "This method missed its check: for six elements, differences between mean shifts were 0.32 V off, where 0.25 was allowed and predicting no change gives 0.44. That supports a large change's direction, and not its size. The other quantities are unchecked. No measured shift was compared for Na. No measured shift was compared for Nb.", "limits": "There is no silicon channel, gate metal or fixed charge, and the layer was put at the interface by hand. The potentials have no explicit long-range electrostatics. PET-MAD's energies favour large dipoles more than r²SCAN's do, so it probably exaggerates differences between layers. The slab's free faces can set its gap. The melt's height is fixed by an assumed volume for each oxide, which the added thickness mostly repeats.", "note": "This is one small glass. Its step scatters from glass to glass by 0.6 to 1.2 V, depending on the layer, so only the mean of many is a prediction. A state's shares are as the DFT code divides it among the atoms, and another division would give other shares.", "zero_of_the_shifts": "The blank only adds HfO₂ to HfO₂, which should shift nothing, yet its vacuum step lies 0.26 ± 0.05 V from that of the stack with no layer, for an unknown cause. So the zero of these shifts is unsure by about that much, and those from the blank were mostly more negative than the measured ones.", "threshold_shift_of_all_cells_V": {"mean": -1.181, "standard_error": 0.086, "cells": 126, "mean_from_the_stack_with_no_layer": -0.92}, "r2SCAN": {"vacuum_step_hafnia_less_silica_eV": -0.142, "slab_gap_eV": 3.31, "highest_filled_state_shares": {"Si": 0.0, "O": 0.93, "Hf": 0.06, "Na": 0.0, "Nb": 0.0}, "lowest_empty_state_shares": {"Si": 0.02, "O": 0.34, "Hf": 0.01, "Na": 0.01, "Nb": 0.62}, "threshold_shift_V": -1.79, "largest_force_left_eV_per_angstrom": 0.108, "dopants": {"Na": {"effective_coordination_number": 3.9, "oxygen_bond_angstrom": 2.362, "share_of_its_oxygens_on_Si": 0.47, "share_of_its_oxygens_on_Hf": 0.47}, "Nb": {"effective_coordination_number": 4.51, "oxygen_bond_angstrom": 1.909, "share_of_its_oxygens_on_Si": 0.33, "share_of_its_oxygens_on_Hf": 0.56}}, "Si_O_Si_bridges": 44, "oxygens_on_one_Si": 8, "O_O_bonds": 0}, "structure_from_the_learned_potentials": {"cell_angstrom": [10.5, 10.5, 29.0], "elements": "Si O O O O Si Si O O O Si O Si O O Si Si O Si Si O O O O O O O Si O O Si O O O O O O O Si O Si Si O O Si O Si O O O O Si O O O O Si O O O Si O O Si O O Si O O Si Si Si O Hf Hf O O O O O O O O Hf O Hf O O O O O Hf O Hf O Hf O O O O O Hf Hf O O Hf Hf O O O O O Hf Hf O O O O Hf Hf O O O O Hf Hf O O O O Hf Hf O O Hf Hf O Hf Hf O O O Hf O Na O O Nb O O Nb O Nb O O O O Na Na O Nb Na O O", "tags": "00000101101101110010101010110010110000110110010101101101111000011010010022122212111111222121212112212111221211122211112212211211122222211221221111111111111111111111", "positions_angstrom": [[2.89, 8.423, 5.806], [7.888, 6.806, 6.154], [8.286, 2.009, 7.132], [9.665, 8.575, 5.658], [4.387, 8.602, 5.231], [7.532, 2.122, 13.297], [6.776, 9.222, 8.687], [4.032, 3.6, 9.868], [10.079, 4.932, 11.99], [8.072, 8.752, 7.824], [0.274, 0.174, 12.663], [9.91, 6.86, 10.267], [1.938, 3.24, 6.873], [6.868, 10.286, 9.843], [4.929, 0.59, 16.595], [8.414, 6.494, 9.638], [1.843, 8.073, 8.347], [3.144, 2.26, 6.393], [5.385, 9.863, 15.693], [1.388, 6.0, 6.348], [5.9, 2.058, 10.559], [4.971, 0.527, 5.641], [1.432, 9.699, 12.111], [1.742, 9.541, 5.449], [7.835, 5.325, 10.663], [8.966, 5.626, 8.342], [7.131, 7.592, 9.595], [8.799, 4.167, 11.342], [0.643, 9.047, 7.806], [0.4, 2.81, 6.569], [10.482, 1.892, 10.175], [2.182, 4.626, 6.11], [3.575, 8.242, 12.192], [7.917, 3.44, 12.437], [7.006, 9.18, 5.396], [5.868, 2.868, 6.085], [1.496, 6.551, 7.879], [10.315, 5.756, 6.05], [2.103, 8.348, 11.565], [6.044, 8.056, 12.972], [8.16, 8.385, 6.229], [6.269, 0.597, 11.14], [7.362, 0.853, 12.285], [10.125, 0.452, 6.178], [8.85, 5.644, 6.719], [1.493, 2.436, 10.607], [0.329, 9.528, 6.268], [2.144, 8.269, 9.918], [4.987, 1.571, 8.144], [9.397, 3.113, 10.252], [1.234, 7.08, 12.076], [9.874, 1.693, 7.15], [10.096, 0.79, 11.306], [5.027, 10.292, 11.748], [2.157, 7.042, 5.371], [4.478, 9.819, 14.293], [4.847, 9.063, 12.858], [1.752, 5.089, 10.522], [6.92, 10.163, 15.104], [5.635, 9.435, 7.561], [4.702, 1.822, 6.552], [6.578, 3.609, 8.446], [3.113, 8.473, 7.423], [0.502, 5.978, 11.169], [9.8, 9.877, 13.729], [1.97, 3.516, 8.458], [2.364, 3.681, 9.969], [10.328, 1.296, 8.635], [8.047, 4.34, 6.255], [5.344, 2.771, 9.234], [7.188, 3.207, 6.977], [5.518, 9.542, 5.947], [3.542, 2.095, 21.942], [0.042, 0.625, 23.335], [1.76, 7.551, 18.106], [7.038, 2.094, 21.946], [5.287, 4.582, 23.712], [5.293, 7.023, 23.762], [1.687, 2.062, 16.184], [5.294, 9.832, 23.708], [8.755, 0.617, 19.965], [5.124, 3.231, 16.61], [8.824, 8.619, 20.108], [3.662, 9.984, 19.574], [7.338, 6.026, 17.81], [0.056, 4.865, 19.558], [0.039, 4.623, 21.754], [0.036, 7.346, 21.949], [0.047, 9.874, 21.75], [7.267, 3.226, 18.166], [1.794, 9.829, 23.706], [5.531, 1.906, 18.146], [3.539, 4.623, 21.756], [3.553, 4.997, 19.625], [0.04, 2.097, 21.948], [7.111, 4.68, 19.57], [1.783, 6.109, 19.703], [3.54, 7.344, 21.952], [8.788, 4.582, 23.71], [8.79, 5.933, 19.878], [7.044, 7.342, 21.943], [3.309, 5.459, 16.289], [8.88, 7.4, 18.422], [1.801, 8.99, 20.154], [1.794, 1.77, 23.758], [3.543, 0.624, 23.333], [1.814, 2.445, 18.201], [8.786, 7.027, 23.769], [3.394, 1.374, 18.671], [5.274, 5.917, 16.345], [8.858, 3.387, 20.123], [3.546, 9.869, 21.751], [7.04, 5.876, 23.339], [8.788, 3.212, 22.237], [5.439, 0.668, 19.787], [1.975, 6.829, 16.236], [8.808, 8.471, 16.136], [3.71, 6.564, 18.142], [7.039, 0.627, 23.337], [8.79, 8.462, 22.234], [0.473, 1.102, 18.842], [1.788, 4.579, 23.71], [8.794, 9.835, 23.702], [5.206, 8.684, 20.012], [8.91, 2.0, 18.523], [1.789, 8.46, 22.234], [0.018, 8.71, 18.153], [3.027, 9.09, 17.961], [2.909, 4.185, 17.802], [5.288, 1.775, 23.765], [5.289, 3.214, 22.237], [5.293, 8.46, 22.235], [1.784, 7.021, 23.764], [7.04, 9.872, 21.754], [0.035, 5.875, 23.34], [7.021, 9.959, 19.627], [1.811, 3.526, 20.049], [1.791, 3.212, 22.235], [3.537, 5.874, 23.342], [10.416, 6.171, 17.942], [8.788, 1.775, 23.764], [7.041, 4.62, 21.755], [10.484, 9.928, 19.727], [8.713, 1.752, 14.319], [3.536, 1.466, 14.935], [0.932, 1.395, 13.533], [7.252, 0.742, 17.982], [5.731, 4.068, 15.08], [7.285, 4.954, 14.921], [9.592, 0.958, 16.489], [0.135, 2.203, 15.111], [0.001, 3.918, 14.948], [8.758, 10.089, 15.371], [5.213, 3.492, 19.883], [10.37, 3.473, 18.013], [5.502, 5.981, 19.577], [6.108, 2.474, 14.006], [6.91, 7.216, 14.824], [9.147, 5.017, 16.296], [4.014, 4.683, 14.502], [5.668, 7.091, 17.881], [5.862, 6.53, 11.408], [5.387, 8.417, 16.392], [7.066, 8.437, 18.273]]}, "structure_after_r2SCAN": {"cell_angstrom": [10.5, 10.5, 29.0], "elements": "Si O O O O Si Si O O O Si O Si O O Si Si O Si Si O O O O O O O Si O O Si O O O O O O O Si O Si Si O O Si O Si O O O O Si O O O O Si O O O Si O O Si O O Si O O Si Si Si O Hf Hf O O O O O O O O Hf O Hf O O O O O Hf O Hf O Hf O O O O O Hf Hf O O Hf Hf O O O O O Hf Hf O O O O Hf Hf O O O O Hf Hf O O O O Hf Hf O O Hf Hf O Hf Hf O O O Hf O Na O O Nb O O Nb O Nb O O O O Na Na O Nb Na O O", "tags": "00000101101101110010101010110010110000110110010101101101111000011010010022122212111111222121212112212111221211122211112212211211122222211221221111111111111111111111", "positions_angstrom": [[2.89, 8.423, 5.806], [7.888, 6.806, 6.154], [8.286, 2.009, 7.132], [9.665, 8.575, 5.658], [4.387, 8.602, 5.231], [7.619, 2.088, 13.236], [6.776, 9.222, 8.687], [4.049, 3.611, 9.845], [10.108, 4.964, 11.987], [8.072, 8.752, 7.824], [0.346, 0.169, 12.564], [9.945, 6.876, 10.249], [1.938, 3.24, 6.873], [6.919, 10.333, 9.782], [5.07, 0.661, 16.393], [8.44, 6.516, 9.638], [1.843, 8.073, 8.347], [3.144, 2.26, 6.393], [5.495, 9.892, 15.54], [1.388, 6.0, 6.348], [5.922, 2.07, 10.552], [4.971, 0.527, 5.641], [1.503, 9.705, 12.002], [1.742, 9.541, 5.449], [7.875, 5.337, 10.65], [8.966, 5.626, 8.342], [7.144, 7.606, 9.598], [8.861, 4.184, 11.303], [0.643, 9.047, 7.806], [0.4, 2.81, 6.569], [10.527, 1.914, 10.149], [2.182, 4.626, 6.11], [3.643, 8.213, 12.135], [7.986, 3.374, 12.325], [7.006, 9.18, 5.396], [5.868, 2.868, 6.085], [1.496, 6.551, 7.879], [10.315, 5.756, 6.05], [2.162, 8.327, 11.542], [6.145, 8.082, 12.853], [8.16, 8.385, 6.229], [6.316, 0.6, 11.098], [7.416, 0.813, 12.235], [10.125, 0.452, 6.178], [8.85, 5.644, 6.719], [1.545, 2.422, 10.589], [0.329, 9.528, 6.268], [2.179, 8.229, 9.9], [4.987, 1.571, 8.144], [9.499, 3.181, 10.188], [1.286, 7.076, 12.074], [9.874, 1.693, 7.15], [10.121, 0.79, 11.238], [5.055, 10.277, 11.635], [2.157, 7.042, 5.371], [4.558, 9.834, 14.166], [4.922, 9.055, 12.757], [1.775, 5.094, 10.504], [7.031, 10.154, 14.934], [5.635, 9.435, 7.561], [4.702, 1.822, 6.552], [6.578, 3.609, 8.446], [3.113, 8.473, 7.423], [0.537, 5.992, 11.159], [9.869, 9.858, 13.593], [1.97, 3.516, 8.458], [2.386, 3.686, 9.963], [10.328, 1.296, 8.635], [8.047, 4.34, 6.255], [5.353, 2.77, 9.234], [7.188, 3.207, 6.977], [5.518, 9.542, 5.947], [3.739, 2.071, 21.676], [0.238, 0.601, 23.069], [1.945, 7.58, 17.89], [7.234, 2.071, 21.68], [5.484, 4.558, 23.445], [5.49, 7.0, 23.496], [1.893, 2.043, 15.955], [5.49, 9.808, 23.442], [8.948, 0.6, 19.708], [5.3, 3.333, 16.463], [9.031, 8.608, 19.852], [3.842, 9.992, 19.316], [7.523, 6.025, 17.566], [0.248, 4.848, 19.298], [0.236, 4.599, 21.488], [0.233, 7.322, 21.683], [0.244, 9.85, 21.484], [7.479, 3.218, 17.926], [1.991, 9.805, 23.44], [5.726, 1.933, 17.94], [3.736, 4.6, 21.49], [3.726, 5.0, 19.38], [0.236, 2.074, 21.682], [7.316, 4.677, 19.319], [1.96, 6.108, 19.476], [3.737, 7.32, 21.686], [8.984, 4.558, 23.444], [8.983, 5.924, 19.636], [7.241, 7.318, 21.677], [3.486, 5.516, 16.065], [9.077, 7.387, 18.181], [1.992, 8.949, 19.881], [1.991, 1.747, 23.492], [3.739, 0.601, 23.067], [2.015, 2.442, 17.963], [8.983, 7.003, 23.503], [3.585, 1.393, 18.472], [5.457, 5.981, 16.112], [9.073, 3.381, 19.861], [3.743, 9.845, 21.485], [7.237, 5.852, 23.072], [8.985, 3.188, 21.971], [5.642, 0.656, 19.546], [2.156, 6.872, 16.002], [8.934, 8.444, 15.937], [3.883, 6.582, 17.926], [7.236, 0.603, 23.071], [8.986, 8.438, 21.968], [0.692, 1.118, 18.66], [1.984, 4.555, 23.444], [8.991, 9.811, 23.436], [5.378, 8.655, 19.699], [9.112, 1.986, 18.279], [1.986, 8.436, 21.968], [0.197, 8.717, 17.885], [3.192, 9.134, 17.696], [3.047, 4.219, 17.55], [5.484, 1.752, 23.498], [5.486, 3.19, 21.97], [5.49, 8.436, 21.969], [1.98, 6.997, 23.498], [7.237, 9.848, 21.487], [0.232, 5.851, 23.074], [7.22, 9.961, 19.37], [2.003, 3.524, 19.792], [1.988, 3.189, 21.968], [3.734, 5.85, 23.076], [10.609, 6.159, 17.7], [8.985, 1.751, 23.498], [7.238, 4.596, 21.489], [10.681, 9.921, 19.469], [8.831, 1.75, 14.23], [3.742, 1.558, 14.688], [1.042, 1.385, 13.387], [7.443, 0.729, 17.718], [5.895, 4.152, 14.918], [7.453, 5.006, 14.638], [9.784, 0.919, 16.341], [0.296, 2.2, 14.974], [0.183, 3.906, 14.732], [8.868, 10.092, 15.243], [5.403, 3.482, 19.62], [10.564, 3.449, 17.73], [5.695, 5.967, 19.349], [6.205, 2.473, 13.928], [7.088, 7.28, 14.702], [9.339, 5.092, 16.002], [4.192, 4.714, 14.275], [5.856, 7.105, 17.7], [5.925, 6.441, 11.448], [5.506, 8.464, 16.258], [7.272, 8.426, 18.045]]}, "run_times": ["melt and quench of 2 cells with the learned potential PET-MAD, 64 runs (164 atoms): 2,143 to 8,063 s each on 4 vCPUs (AMD EPYC, Intel Xeon).", "r²SCAN relaxation, 127 runs (164 atoms): 98 to 1,112 s each on 16 vCPUs (AMD EPYC, Intel Xeon).", "HSE06 single point, 3 runs (164 atoms): 463 to 929 s each on 16 vCPUs (AMD EPYC, Intel Xeon)."]}